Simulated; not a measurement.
{"formula": "MgPd2PtO6", "space_group": "Cmmm", "property": "point defect", "of": {"defect": "Li on Mg's site"}, "method": {"name": "r²SCAN supercell at one k-point, searched from several starting structures in PBEsol, relaxed in VASP, given its energies by single points in our DFT code, corrected for its size, and set against HSE06's band edges", "program": "VASP 6.6.1 for the supercells' structures, with our DFT code for their energies, our DFT code for the band edges and the permittivity, and pydefect 0.10.1 for the correction", "known_error": "Twenty-four acceptors' levels were 0.26 eV from measured ones on average, and mostly too deep; formation energies were 0.5 eV off for Schottky and Frenkel pairs, nearly all in halides, and a like calculation of neutral oxygen vacancies was 0.8 eV off; those tests had no host whose gap r²SCAN closes. All those tests but the oxygen vacancies' had VASP's energies for the supercells, and not our DFT code's. The cells weren't relaxed again in our DFT code, which would usually change the energies only slightly."}, "notes": ["Charges from +1 to −1 were calculated, in a supercell of 80 atoms whose images lie 9.5 Å apart. There, at one mean-value k-point, away from Γ, VASP relaxed eight defect structures with PBEsol, and then, with r²SCAN, the best at each charge that the defect held. A relaxation stops, often at its first step in the second functional, once it is predicted to gain under 4 meV more in the first or 8 meV in the second, and that gain is counted. One that runs out of steps may have up to 50 meV left. The size correction (after Kumagai and Oba) uses a static permittivity of 18 to 28 by axis, from our DFT code's perturbation theory with r²SCAN. That functional gives this crystal a direct gap of only 0.07 eV, so the permittivity is a rough one, from a coarse k-mesh that avoids the points of high symmetry.", "This method can miss carriers that trap themselves on low-spin Co in its oxides, so it may miss one on Pd and Pt here, and a shallow level may in truth be deep."], "caution": "Some of these results are doubtful; see the notes after them.", "structure": {"cell": {"a": 7.094, "b": 9.887, "c": 3.153}, "sites": [["Mg", "2a", 0, 0, 0], ["Pd", "4f", 0.25, 0.25, 0.5], ["Pt", "2b", 0.5, 0, 0], ["O", "4j", 0, 0.149, 0.5], ["O", "8p", 0.2101, 0.3737, 0]], "relaxed_in": "r²SCAN", "starting_structure": "a calculated one from the Open Quantum Materials Database"}, "values": {"host_band_gap_eV": 0.49, "stable_charges": [0, -1], "transition_levels": [{"charges": "0/-1", "above_valence_band_eV": 0.01, "below_conduction_band_eV": 0.48, "kind": "shallow acceptor"}], "formation_energy_with_fermi_level_at_valence_band_top_eV": {"0": 0.84, "-1": 0.85}, "formation_energy_with_fermi_level_in_mid_gap_eV": 0.61, "growth_for_these_energies": {"chemical_potentials_from_elements_at_0_K_eV": {"Li": -3.49, "Mg": -5.49}, "in_equilibrium_with": ["the phases into which the crystal would decompose, in its place", "solid MgPd₃O₆ (structure by analogy)", "solid PdO from the Materials Project", "solid LiPd₃O₄ (structure by analogy)", "solid Mg₆PdO₈ (structure by analogy)"]}}, "ground_state": {"method": "r²SCAN", "program": "our DFT code", "energy_above_hull_meV_per_atom": 39, "magnetic_order": "none"}, "notes_on_the_results": {"notes": ["Aligned by the mean electrostatic potential, HSE06's valence-band top lies 0.32 eV below r²SCAN's, and its conduction-band bottom 0.16 eV above r²SCAN's, whose gap is 0.01 eV with the supercell's settings. Since its bands meet or nearly do, r²SCAN's edges needn't be the same states as HSE06's, so whatever rests on them is rough. Spin–orbit coupling is left out, and may narrow that gap by up to a few tenths of an eV. Unless it is said below, a deep level stays put while those edges move, so its depth changes by that edge's shift.", "The formation energies and levels are from single points in our DFT code with r²SCAN, at the same k-point, on the structures that VASP relaxed: the perfect cell's and the defect's at charges of +1, 0 and −1. The elements' energies are our DFT code's too, as the chemical potentials are. The structures, the spins, the orbitals that decide which states count and the band masses are VASP's. So are r²SCAN's own gap and band edges above.", "The level (0/−1) is shallow: no deeper state of its hole was found by a search that began in PBEsol, and a hydrogen-like model with a calculated band mass of 0.37 free-electron masses binds it by roughly 0.011 eV.", "At a charge of −1, it has 8 O at 2.17 to 2.44 Å, where Mg had 8 O at 2.16 to 2.41 Å.", "By these energies the crystal can't form from O₂ at 1000 K and 1 bar (−1.10 eV for O), so, of the growths that its competing phases allow, the one that needs the least of that gas is taken, whether or not it is the best. These energies put the crystal 39 meV per atom above its competing phases of other formulas, so it is taken as level with them, which narrows the chemical potentials' range or fixes them.", "With the Fermi level at the valence-band top, the formation energy is 2.42 eV at a charge of +1. By these runs that charge is never stable, and in a larger cell the defect may not keep it.", "With so narrow a gap in r²SCAN the bands are far from parabolic, so the band mass is rough, and so is a shallow level's depth. Only the nearest neighbours are listed, so longer bonds may be left out.", "The remaining notes are on the crystal's structure and ground state.", "In r²SCAN, a gap as narrow as this crystal's is often half the real one, or less.", "Spin–orbit coupling takes the ground state's density of states at the Fermi level from 0.00 to 0.06 per eV per atom."]}, "run_times": {"this_property": ["Our DFT code, r²SCAN single point, 6 runs: from 8 s (10 atoms, 105 k-points) to 79 s (80 atoms, 1 k-point, spin-polarised) on 4 vCPUs, summing to 3.1 min.", "Our DFT code, HSE06 single point with band energies, 2 runs (10 atoms, 150 k-points, bands at 4 k-points): 76 to 77 s each on 16 vCPUs (AMD EPYC).", "Our DFT code, HSE06 single point (10 atoms, 150 k-points): 38 s on 16 vCPUs (AMD EPYC).", "Our DFT code, r²SCAN single point with band energies (10 atoms, 189 k-points, bands at 4 k-points): 9 s on 4 vCPUs (AMD EPYC).", "Our DFT code, r²SCAN DFPT permittivity and Born charges with their ground state (10 atoms, 105 k-points): 1.7 min on 16 vCPUs (AMD EPYC).", "Our DFT code, r²SCAN DFPT Γ-point phonons with their ground state (10 atoms, 105 k-points): 9.4 min on 16 vCPUs (AMD EPYC).", "pydefect, finite-size charge corrections, 10 runs: 2 to 3 s each on 4 vCPUs (Intel Xeon), summing to 21 s.", "Its runs, timed or not, include those on the perfect crystal, and any on an element, but not those behind its hull of competing phases."]}}